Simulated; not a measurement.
{"formula": "Ba3Rh2O7", "space_group": "I4/mmm", "property": "orbital make-up of the electronic states", "method": {"name": "r²SCAN, with Löwdin's projections of the states", "program": "our DFT code", "known_error": "In our tests on 61 crystals, our DFT code and VASP agreed within 0.05 eV on a centre and 1 point on a share nine times in ten, but another choice of orbitals often changes a share by 10 to 60% of itself, and typically moves a centre by 0.1 eV, or by 0.3 for an early metal's d and 0.7 for a metal's p."}, "notes": ["Our DFT code projects the states on free atoms' orbitals, made orthogonal by Löwdin's method, and our own script averages over energy, so counts and shares are approximate.", "A shell's centre is the mean energy of the middle 80% of its filled states, over all its element's atoms, and its marks are the means around their 10% and 90% points. Its count includes its share of the bonds, so a formally empty shell has one too.", "What a shell has below the lowest energy that is counted, as in the 2s bands of N, O and F, is left out, so its count can be short.", "Energies are from the Fermi level, and states are counted down to −12 eV, or −17 for Ba 5p. A shell may have gaps between its marks, so its centre is a mean and needn't be a level. Weight in a distant band can pull a mark far out, and the centre too.", "Densities of states are of both spins, and are converged to about 5%, except beside narrow peaks and in dips. Those at the Fermi level are averaged over about 0.1 eV, so beside a steep edge they take in its tail.", "The rest of the states lies in shells that aren't named, such as most elements' outer s, or in no orbital, as between the atoms. Most metals' empty p shells aren't projected on, so their neighbours' counts and shares take in part of that weight.", "The empty d shell of Ba is projected on for the shares, and not for the counts.", "The d shell of Ba is wide enough to take in part of the neighbours' states, so its weight at the Fermi level can be too high.", "These states are calculated without spin–orbit coupling, which would split Ba 5p.", "The remaining notes are on the crystal's structure and ground state.", "Without a U, r²SCAN can turn an insulating oxide or halide with moments into a metal.", "r²SCAN can give a metal moments that are too large, or that the real one lacks, and can choose the wrong order."], "caution": "The crystal's structure or ground state is in some doubt; see the notes after the results.", "values": {"filled_shells": {"Ba 5p": {"electrons_per_atom": 5.9, "centre_eV": -11.41, "lower_mark_eV": -11.9, "upper_mark_eV": -9.8}, "Rh 4d": {"electrons_per_atom": 7.0, "centre_eV": -3.64, "lower_mark_eV": -6.4, "upper_mark_eV": -0.4}, "O 2p": {"electrons_per_atom": 5.1, "centre_eV": -3.11, "lower_mark_eV": -6.0, "upper_mark_eV": -0.9}}, "states_at_the_fermi_level_per_eV_per_atom": 0.48, "mean_states_per_eV_per_atom_in_ranges_from_the_fermi_level": {"−1.5 to 0 eV": 0.59, "−0.3 to 0 eV": 0.56, "0 to 0.3 eV": 0.48, "0 to 1.5 eV": 0.24}, "shares_at_the_fermi_level_percent": {"Rh 4d": 52, "O 2p": 41, "Ba 5d": 4, "the rest": 3}, "states_at_the_fermi_level_per_eV_per_atom_of_its_element": {"Ba 5d": 0.074, "Rh 4d": 1.5, "O 2p": 0.33}}, "structure": {"cell": {"a": 4.005, "c": 21.423}, "sites": [["Ba", "2a", 0, 0, 0], ["Ba", "4e", 0, 0, 0.1836], ["Rh", "4e", 0, 0, 0.4036], ["O", "2b", 0, 0, 0.5], ["O", "4e", 0, 0, 0.3098], ["O", "8g", 0, 0.5, 0.0959]], "relaxed_in": "r²SCAN", "starting_structure": "a calculated one from the Alexandria database"}, "ground_state": {"method": "r²SCAN", "program": "our DFT code", "energy_above_hull_meV_per_atom": 50, "magnetic_order": "antiferromagnetic", "kind_of_order_is_decided_in_this_method": false}, "notes_on_the_results": {"notes": ["Within 1.5 eV of the Fermi level the density of states, per eV and atom and averaged over about 0.1 eV, is highest (0.95) at −0.40 eV. It stays above half of that from −0.78 to −0.12 eV. Within 1.5 eV of the Fermi level it is lowest (0.11) at +0.65 eV.", "The remaining notes are on the crystal's structure and ground state.", "The magnetic order is undecided, since the lowest states are too close to rank with confidence.", "The ground state leaves out spin–orbit coupling, which is strong on Rh, and can change or remove the moments, and with them the order and any gap."]}, "run_times": {"this_property": ["Our DFT code, r²SCAN single point with density of states, 2 runs (12 atoms, 9×9×9 k-mesh, 17×17×17 k-mesh for the density of states, spin-polarised): 1.8 to 2.0 min each on 16 vCPUs (AMD EPYC).", "Of these, the runs added for the analysis of the shells (methods run: r²SCAN) used 28 vCPU-minutes.", "Of these, the runs added for the analysis of the Fermi level (methods run: r²SCAN) used 32 vCPU-minutes.", "A calculation may also rest on runs that weren't added for it."]}}